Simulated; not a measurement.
{"material": "amorphous Ti₆₇Nb₂₅Si₈ oxide", "nominal_atomic_percent": {"Nb": 8.0, "O": 68.0, "Si": 2.56, "Ti": 21.44}, "how_its_cells_were_made": "The learned potential PET-MAD-S 1.6 cooled 6 melts of about 100 atoms (starting temperature 3200 to 3700 K) at 70 to 81 K/ps, with its pressure corrected to DFT's, to 45% of their starting temperature, and then to 300 K in a few ps. VASP, in r²SCAN+rVV10 without spin, then relaxed each glass's atoms and volume at 0 K. Springs kept the hot anions from pairing. So fast a quench leaves more disorder than a real glass has, and the composition may really crystallise or unmix.", "cell": "Number 3 of 6. One cell's values scatter about the glass's.", "atoms_in_the_cell": {"Nb": 8, "O": 68, "Si": 3, "Ti": 21}, "structure": {"method": "A learned potential's quench, last relaxed in r²SCAN+rVV10 by our DFT code.", "cubic_cell_side_angstrom": 10.885, "positions_angstrom": {"Nb": [[2.22, 1.04, 7.16], [4.71, 10.8, 2.23], [2.29, 8.43, 8.96], [1.96, 8.14, 1.27], [8.27, 3.78, 0.95], [9.29, 0.53, 5.63], [1.55, 0.01, 3.6], [6.12, 4.37, 9.01]], "O": [[2.91, 6.38, 2.0], [8.1, 7.83, 2.07], [4.46, 0.07, 0.33], [9.11, 6.91, 6.54], [4.06, 1.48, 6.72], [2.76, 7.59, 7.37], [9.36, 6.66, 9.3], [8.1, 5.55, 3.85], [2.3, 7.24, 10.42], [9.32, 9.53, 6.29], [4.89, 3.16, 10.01], [2.18, 9.61, 4.71], [8.68, 9.63, 8.74], [2.62, 4.42, 9.28], [8.72, 5.67, 1.32], [10.72, 0.38, 9.62], [2.08, 10.21, 7.58], [2.91, 0.89, 2.58], [4.24, 8.15, 4.96], [9.92, 8.85, 0.26], [7.06, 7.86, 10.5], [10.71, 4.19, 8.8], [0.54, 1.77, 2.72], [4.87, 3.11, 4.54], [6.28, 2.85, 7.67], [6.36, 9.85, 2.12], [0.48, 8.0, 5.72], [5.73, 0.42, 8.89], [3.22, 1.08, 9.17], [4.77, 10.55, 4.13], [2.01, 1.4, 5.2], [9.65, 3.14, 10.87], [7.94, 4.64, 8.18], [1.7, 9.57, 10.75], [0.51, 7.13, 2.15], [6.7, 8.77, 4.59], [7.06, 2.5, 0.31], [1.34, 2.29, 0.0], [7.44, 3.64, 5.28], [10.56, 5.31, 3.83], [1.33, 2.39, 8.2], [3.47, 3.12, 1.03], [8.83, 3.07, 2.66], [9.57, 0.45, 1.34], [8.28, 0.13, 3.81], [9.31, 8.12, 4.11], [0.92, 9.79, 2.1], [6.28, 4.15, 2.22], [9.64, 2.24, 4.86], [0.93, 4.44, 1.54], [9.63, 4.24, 6.35], [2.52, 3.9, 6.35], [2.31, 3.82, 3.52], [5.52, 10.07, 6.56], [9.13, 2.18, 8.28], [3.46, 8.85, 2.19], [10.6, 0.01, 4.18], [3.93, 9.35, 9.22], [5.49, 1.61, 2.26], [7.63, 1.08, 6.42], [5.1, 5.77, 4.23], [2.4, 6.54, 4.39], [5.15, 5.58, 8.31], [5.49, 7.0, 1.94], [0.66, 5.96, 7.41], [0.36, 8.65, 8.6], [10.78, 0.61, 6.85], [6.82, 5.05, 10.75]], "Si": [[5.29, 9.39, 5.13], [4.35, 10.85, 9.63], [9.77, 8.08, 5.68]], "Ti": [[4.19, 7.02, 3.27], [10.32, 10.11, 8.15], [1.42, 5.55, 2.91], [6.95, 6.7, 0.96], [1.5, 4.43, 7.86], [10.53, 2.43, 9.37], [5.41, 2.96, 1.07], [5.8, 0.91, 7.18], [9.61, 1.3, 2.89], [2.28, 7.89, 5.58], [7.7, 9.29, 3.22], [1.73, 2.85, 1.77], [2.97, 2.83, 10.03], [9.22, 4.14, 4.59], [9.32, 6.57, 2.93], [6.13, 4.32, 4.08], [3.09, 3.0, 4.94], [10.86, 10.33, 0.41], [9.75, 5.69, 7.79], [8.05, 3.14, 7.09], [8.73, 8.22, 9.87]]}}, "density": {"method": "The volume that VASP's r²SCAN+rVV10 gave after the learned potential's quench.", "known_error": "It was 4% from the measured density (root mean square) in 45 oxide glasses and dense films.", "g_per_cm3": 3.76}, "thermal_conductivity": {"method": "Calculated by the harmonic theory of Allen and Feldman, in r²SCAN+rVV10 without spin, by our plane-wave PAW DFT code. That relaxed the cell's atoms again at its volume, to 0.003 eV/Å, and found its force constants by perturbation theory, at 500 eV and Γ. They were interpolated to 4×4×4 wavevectors, with the long-ranged forces of the Born charges. A mode's diffusivity sums its couplings to the others by the heat flux, and we gave that sum's delta function a Gaussian's standard deviation of 1.2 meV, which is four spacings of the lower half of the modes. The modes have Bose–Einstein statistics, and the structure is frozen at every temperature. Anharmonicity, the long free paths of sound waves, any electrons' heat and a film's interfaces are left out.", "known_error": "It usually reads low, and it failed its check on films. For about 55 bulk oxide glasses at room temperature, it gave a median 0.8 of the measured value, and 0.65 to 1.1 for eight in ten. About a quarter of those were measured as diffusivities, which we multiplied by our own heat capacities. For 19 oxide and nitride films the median was 0.8 too, but that range was 0.5 to 1.6, and it predicted the changes between one laboratory's films no better than assuming none. In–Zn and In–Ga–Zn oxides read 0.45 to 0.75, and no oxide of Hf or Zr could be checked. Other temperatures are nearly unchecked, and the cold values can be much lower still, as Si₃N₄'s was at 100 K.", "cautions": ["Some of these results are doubtful; see the notes after them."], "at_300_k_w_per_m_k": 0.919, "along_x_y_and_z_at_300_k_w_per_m_k": [0.889, 0.853, 1.01], "by_temperature_w_per_m_k": {"100 K": 0.44, "150 K": 0.62, "200 K": 0.751, "250 K": 0.848, "300 K": 0.919, "400 K": 1.01, "500 K": 1.07, "600 K": 1.1}, "notes_on_the_results": {"cautions": ["In this cell, some interpolated modes away from Γ are imaginary, and are left out."]}}, "dielectric_response": {"method": "Perturbation theory in r²SCAN+rVV10 by our DFT code, on a shifted 2×2×2 mesh, with the ions' part from the harmonic modes at Γ. One soft mode can dominate that part in a cell.", "known_error": "These weren't themselves checked against measurements. In 356 oxide cells both constants were a median 2% above those of a method in VASP, whose static constant erred by about 25% against measured oxides. That one was 1.6 to 1.8 times too high for five of nine films with much La or Zr, and only 0.4 to 0.6 of the four highest measured constants, those of Nb₂O₅, SrTa₂O₆, LaLuO₃ and a bismuth borate.", "electronic_dielectric_constant": 4.64, "static_dielectric_constant": 21.5, "mean_born_charges_e": {"Nb": 6.09, "O": -2.48, "Si": 4.08, "Ti": 5.12}}, "run_times": ["r²SCAN+rVV10 relaxation, perturbation theory with a field and Allen–Feldman sums in our DFT code (100 atoms): 608 s on 16 vCPUs (AMD EPYC)."]}